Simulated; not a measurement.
{"formula": "Sr6Y2Ga4O15", "space_group": "C2", "property": "point defect", "of": {"defect": "Li on Sr's site", "site": ["Sr", "2a", 0, 0, 0]}, "method": {"name": "r²SCAN supercell at one k-point, searched from several starting structures in PBEsol, corrected for its size, and set against HSE06's band edges", "program": "VASP 6.6.1, with our DFT code for the band edges and the permittivity, and pydefect 0.10.1 for the correction", "known_error": "Twenty-four acceptors' levels were 0.26 eV from measured ones on average, and mostly too deep, and localised holes were up to 0.8 eV too deep; formation energies were 0.5 eV off for Schottky and Frenkel pairs, nearly all in halides, and a like calculation of neutral oxygen vacancies was 0.8 eV off."}, "notes": ["The remaining notes are on the crystal's structure and ground state.", "The gap in r²SCAN is typically 20 to 30% too narrow, by our tests."], "caution": "Some of these results are doubtful; see the notes after them.", "structure": {"cell": {"a": 17.705, "b": 5.808, "c": 7.825, "beta": 90.61}, "sites": [["Sr", "2a", 0, 0, 0], ["Sr", "2b", 0, 0.9406, 0.5], ["Sr", "4c", 0.1581, 0.5839, 0.97], ["Sr", "4c", 0.1764, 0.562, 0.503], ["Y", "4c", 0.1569, 0.0553, 0.2458], ["Ga", "4c", 0.0124, 0.51, 0.2348], ["Ga", "4c", 0.1898, 0.0695, 0.7585], ["O", "2a", 0, 0.5402, 0], ["O", "4c", 0.0404, 0.2116, 0.2696], ["O", "4c", 0.0738, 0.6372, 0.6862], ["O", "4c", 0.0919, 0.718, 0.2659], ["O", "4c", 0.1356, 0.0378, 0.9558], ["O", "4c", 0.1631, 0.0563, 0.5302], ["O", "4c", 0.2331, 0.3515, 0.2222], ["O", "4c", 0.2378, 0.3517, 0.7705]], "relaxed_in": "r²SCAN", "starting_structure": "a guess, made by putting other elements into another crystal's structure, and relaxing or resizing it with learned potentials"}, "values": {"host_band_gap_eV": 5.23, "stable_charges": [0, -1], "further_charges_may_be_stable": true, "transition_levels": [{"charges": "0/-1", "above_valence_band_eV": 1.33, "below_conduction_band_eV": 3.9, "kind": "hole localised at the defect"}], "formation_energy_with_fermi_level_at_valence_band_top_eV": {"+1": 2.03, "0": 1.82, "-1": 3.15}, "formation_energy_with_fermi_level_in_mid_gap_eV": 0.53, "growth_for_these_energies": {"favours_the_defect": "most", "chemical_potentials_from_elements_at_0_K_eV": {"Li": -2.54, "Sr": -4.85}, "in_equilibrium_with": ["O₂ gas at 1000 K and 1 bar", "solid SrY₂O₄ from the Materials Project", "solid SrO from the Materials Project", "solid LiGaO₂ from the Materials Project"]}, "unpaired_electrons": {"0": 1, "-1": 0}, "capture_of_a_carrier": {"charge_before": 0, "captures": "electron", "zero_phonon_line_eV": 3.9, "relaxation_energy_eV": 1.37, "mean_phonon_energy_meV": 45, "huang_rhys_factor": null, "classical_barrier_to_nonradiative_capture_eV": 1.16, "emission_peak_if_radiative_eV": 2.53, "emission_width_at_300_K_eV": 0.7}}, "ground_state": {"method": "r²SCAN", "program": "our DFT code", "energy_above_hull_meV_per_atom": 0, "magnetic_order": "none"}, "notes_on_the_results": {"notes": ["Charges from +1 to −1 were calculated, in a supercell of 81 atoms whose images lie 9.7 Å apart. There, at one mean-value k-point, away from Γ, VASP relaxed 13 defect structures with PBEsol, and then, with r²SCAN, the best at each charge that the defect held. A relaxation stops, often at its first step in the second functional, once it is predicted to gain under 4 meV more in the first or 8 meV in the second, and that gain is counted. One that runs out of steps may have up to 50 meV left. The size correction (after Kumagai and Oba) uses a static permittivity of 14 to 26 by axis. Of three sites it is on the one that is lowest at a charge of −1, by 0.03 and 0.67 eV in PBEsol. Its other charges were started only there, and on another site its levels may differ. Of the four sites that Sr has, only three were calculated.", "Aligned by the mean electrostatic potential, HSE06's valence-band top lies 0.77 eV below r²SCAN's, and its conduction-band bottom 0.23 eV above r²SCAN's, whose gap is 4.23 eV with the supercell's settings. Unless it is said below, a deep level stays put while those edges move, so its depth changes by that edge's shift.", "At the level (0/−1) the hole is localised on a single O (one with 1 Ga and 3 Sr neighbours). Its energy is taken from the orbital that it empties, in the distorted cell with that orbital filled, since r²SCAN would spread it out, and moves with the valence-band top from r²SCAN to HSE06. It isn't known whether the defect can turn positive, since no starting structure put a second hole into the first one's distortion.", "At a charge of −1, it has 4 O at 2.02 to 2.60 Å, where Sr had 5 O at 2.44 to 2.67 Å (of which 2 O are now 2.97 to 3.96 Å away), and lies 0.9 Å off the site. At a charge of 0 the defect has the localised hole. 78% of its orbital is on one O, with 6% on another O nearby. The first O's bond to Ga, of 1.81 Å, lengthens by 0.06 Å, and its 3 bonds to Sr, of 2.39 to 2.65 Å, lengthen by between 0.02 and 0.75 Å. The O moves 0.42 Å relative to those neighbours. Farther out, two O at 2.87 to 3.23 Å move most, by 0.69 to 0.73 Å.", "At a charge of +1 it or the atoms near it can rearrange, but the best such structure that was found misses being stable by 0.21 eV where it comes nearest: it has 4 O at 1.96 to 2.16 Å, where Sr had 5 O at 2.44 to 2.67 Å (of which 1 O is now 3.91 Å away), and lies 0.9 Å off the site, and 2 O atoms have moved 1.3 to 1.4 Å off their sites, and two O have formed a bond of 1.53 Å.", "At a charge of 0 the defect can capture an electron from the conduction-band bottom, which frees 3.90 eV. The atoms then move, by 9.9 amu^½ Å in mass-weighted distance, and give 1.37 eV to phonons, so the emission peaks at 2.53 eV. Of that relaxation, 0.45 eV is the correction for the cell's size, mostly for the ions' polarisation beyond it. The motion and its forces are only those within the cell. By the forces that set off that motion, the phonons' mean energy is 45 meV, and so the Huang–Rhys factor is 31. That makes the band 0.58 eV wide at half its height in the cold, and 0.70 eV at 300 K. The two states' parabolas cross 1.2 eV up, which is the classical barrier to capture without light. Any error in HSE06's gap passes into these energies. Stiff modes rule the phonons' mean energy, and far softer ones the atoms' motion, so that Huang–Rhys factor can't be trusted. The electron is taken from its band's edge, though by this method it first traps itself in this crystal, by 0.46 eV, which would lower the zero-phonon line by as much. In our tests in GaN, this method's emission peaks were 0.15 to 0.9 eV too low.", "By this method a hole also traps itself in the perfect crystal, by 1.14 eV, so no more than the rest of its depth binds it to the defect.", "O₂ is taken as no richer than at 1000 K and 1 bar, and all else is at 0 K. With the Fermi level less than 2.08 eV below the conduction-band bottom its energy is below zero, so it would form until it had pushed the Fermi level back.", "Only the nearest neighbours are listed, so longer bonds may be left out. HSE06 often makes so wide a gap too narrow, by a few tenths of an eV or, in the widest, by over 2 eV, so levels may lie further from one edge or both than is given, and one just inside the true gap may be missed. The edges' error also passes into the formation energies of charged states, and of those with a shallow or localised carrier."]}, "run_times": {"this_property": ["Our DFT code, r²SCAN single point (27 atoms, 24 k-points): 29 s on 4 vCPUs (AMD EPYC).", "Our DFT code, HSE06 single point with band energies (27 atoms, 15 k-points, bands at 2 k-points): 1.8 min on 16 vCPUs (AMD EPYC).", "Our DFT code, r²SCAN single point with band energies (27 atoms, 50 k-points, bands at 4 k-points): 13 s on 16 vCPUs (AMD EPYC).", "Our DFT code, r²SCAN DFPT Γ-point phonons, permittivity and Born charges with their ground state (27 atoms, 24 k-points, further k-points of its own for the field's response): 2.1 min on 16 vCPUs (AMD EPYC).", "pydefect, finite-size charge corrections, 27 runs: 2 to 5 s each on 4 vCPUs, summing to 79 s.", "Its runs, timed or not, include those on the perfect crystal, and any on an element, but not those behind its hull of competing phases."]}}